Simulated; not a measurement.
{"material": "amorphous SiO₂/largely crystalline HfO₂ with an oxide layer of 75% Al and 25% Po", "family": "dipole layers between amorphous silica and largely crystalline hafnia", "design": {"dopant": "Po", "codopant": "Al", "share": 75}, "added_cations_1e14_per_cm2": {"Al": 5.44, "Po": 1.81}, "method": "Learned potentials made this structure. NEP89 quenched the two films, and PET-MAD relaxed them, and then, with every mass set to 25 u, melted the middle of the stack at 5000 K, held it at 3200 K for 4.5 ps, cooled it to 1400 K in 9 ps and then to 100 K, and relaxed it. r²SCAN at 500 eV (PAW, Γ point, dipole correction) then relaxed it for up to 12 steps, towards 0.12 eV/Å. Atoms tagged 0 stayed where the potentials put them, and those tagged 2 moved as one body. The undoped stacks' and crystalline oxides' values were calculated beforehand in the DFT code, with the same PAW files. A threshold shift is the vacuum step of a blank, which is the same stack with a layer of HfO₂, less this stack's.", "check_against_measurements": "This method missed its check: for six elements, differences between mean shifts were 0.32 V off, where 0.25 was allowed and predicting no change gives 0.44. That supports a large change's direction, and not its size. The other quantities are unchecked. Measured with Al alone, in other stacks: +40 mV for each 10¹⁴/cm² (Suarez-Segovia et al., IEEE Electron Device Letters), and +0.12 V for 0.56 nm of its oxide (Zheng et al., IEEE Transactions on Electron Devices, 2022). No measured shift was compared for Po.", "limits": "There is no silicon channel, gate metal or fixed charge, and the layer was put at the interface by hand. The potentials have no explicit long-range electrostatics. PET-MAD's energies favour large dipoles more than r²SCAN's do, so it probably exaggerates differences between layers. The slab's free faces can set its gap. The melt's height is fixed by an assumed volume for each oxide, which the added thickness mostly repeats.", "note": "This is one small glass. Its step scatters from glass to glass by 0.6 to 1.2 V, depending on the layer, so only the mean of many is a prediction. A state's shares are as the DFT code divides it among the atoms, and another division would give other shares.", "zero_of_the_shifts": "The blank only adds HfO₂ to HfO₂, which should shift nothing, yet its vacuum step lies 0.26 ± 0.05 V from that of the stack with no layer, for an unknown cause. So the zero of these shifts is unsure by about that much, and those from the blank were mostly more negative than the measured ones.", "threshold_shift_of_all_cells_V": {"mean": -0.368, "standard_error": 0.079, "cells": 126, "mean_from_the_stack_with_no_layer": -0.106}, "r2SCAN": {"vacuum_step_hafnia_less_silica_eV": 0.928, "slab_gap_eV": 2.511, "highest_filled_state_shares": {"O": 0.95, "Si": 0.0, "Hf": 0.05, "Al": 0.0, "Po": 0.0}, "lowest_empty_state_shares": {"O": 0.47, "Si": 0.05, "Hf": 0.02, "Al": 0.0, "Po": 0.46}, "threshold_shift_V": -2.293, "largest_force_left_eV_per_angstrom": 0.093, "dopants": {"Al": {"effective_coordination_number": 4.23, "oxygen_bond_angstrom": 1.797, "share_of_its_oxygens_on_Si": 0.14, "share_of_its_oxygens_on_Hf": 0.76}, "Po": {"effective_coordination_number": 3.47, "oxygen_bond_angstrom": 2.043, "share_of_its_oxygens_on_Si": 0.57, "share_of_its_oxygens_on_Hf": 0.29}}, "Si_O_Si_bridges": 42, "oxygens_on_one_Si": 12, "O_O_bonds": 0}, "structure_from_the_learned_potentials": {"cell_angstrom": [10.5, 10.5, 29.0], "elements": "O O O O O Si Si O Si Si Si Si O O O O O O Si O O O Si O Si Si O Si Si O O O O O O Si O O O O Si O O O O Si Si Si O O O Si Si Si O O O O O O O Si O O O Si O O Si Si O O Hf O O O Hf Hf O O O O Hf O O Hf O O Hf O Hf O O O Hf O O O O O Hf Hf O O O O O O O Hf O O O O O O O Hf Hf Hf Hf O O O O O Hf O O Hf Hf O O Hf Hf O O Hf Hf O Hf Hf O O Al O O Al O Al O Po O O O O Al Po O O O Al O Al O", "tags": "000111011101001011000011101100111010001100010100101011000010011110001111122112112121112111222211122221122222211211121122211122222212112112111221111111111111111111111", "positions_angstrom": [[0.65, 7.372, 8.858], [7.923, 1.244, 9.087], [8.606, 9.774, 6.074], [6.468, 3.97, 12.638], [2.555, 0.571, 11.404], [7.498, 7.159, 10.179], [7.054, 9.508, 6.517], [5.663, 0.323, 10.218], [7.86, 2.861, 9.418], [5.465, 9.428, 11.055], [3.577, 5.791, 7.449], [1.707, 6.859, 12.586], [9.646, 9.429, 8.382], [1.666, 3.479, 5.522], [8.968, 7.858, 10.379], [0.365, 2.667, 7.62], [10.499, 4.476, 11.946], [2.566, 3.184, 10.318], [6.63, 6.561, 7.252], [2.725, 1.775, 7.144], [2.504, 6.864, 6.85], [7.392, 6.573, 8.697], [6.369, 9.065, 14.082], [0.417, 1.916, 11.066], [0.085, 2.718, 14.531], [6.426, 0.661, 8.824], [6.428, 3.432, 9.964], [9.95, 2.981, 11.752], [10.016, 9.482, 6.814], [9.395, 3.806, 5.749], [8.737, 3.112, 10.725], [7.181, 5.842, 11.111], [6.178, 10.471, 14.989], [0.58, 0.2, 6.631], [0.231, 4.397, 14.585], [1.262, 1.297, 7.633], [8.175, 3.65, 8.062], [7.003, 2.709, 5.823], [9.494, 2.487, 13.263], [2.339, 5.879, 11.458], [0.353, 3.848, 6.473], [1.536, 0.612, 9.062], [5.041, 6.431, 7.541], [6.074, 9.684, 12.555], [3.737, 4.37, 6.703], [2.376, 9.46, 11.243], [5.783, 1.675, 6.132], [3.136, 2.977, 6.138], [10.018, 2.273, 15.935], [4.432, 2.27, 5.405], [6.94, 2.989, 15.476], [7.929, 3.869, 6.476], [3.066, 4.811, 10.384], [1.85, 1.668, 10.409], [6.676, 9.743, 8.09], [6.801, 7.912, 6.347], [5.627, 1.62, 7.767], [6.175, 0.134, 5.69], [2.2, 8.531, 12.63], [0.434, 5.36, 7.09], [0.163, 8.031, 6.397], [10.259, 8.49, 9.585], [0.927, 9.118, 10.569], [3.888, 8.991, 10.833], [4.455, 2.2, 13.633], [0.928, 6.899, 7.303], [2.892, 5.455, 8.88], [7.207, 5.324, 6.365], [6.271, 10.271, 16.654], [6.16, 4.526, 11.154], [4.601, 4.902, 10.898], [2.074, 6.675, 14.151], [8.203, 4.276, 19.564], [1.418, 0.017, 21.582], [10.163, 8.122, 23.592], [1.096, 6.692, 17.739], [3.274, 7.961, 18.47], [3.166, 1.434, 22.065], [7.78, 5.12, 17.814], [6.4, 3.757, 19.989], [6.667, 0.064, 23.537], [1.553, 8.493, 19.37], [10.164, 6.682, 22.069], [6.032, 8.624, 16.774], [8.909, 7.759, 17.381], [7.021, 7.572, 18.337], [4.914, 7.797, 21.778], [9.91, 6.586, 15.191], [1.356, 0.004, 19.429], [7.482, 9.052, 19.405], [4.915, 9.27, 23.167], [8.426, 5.268, 21.583], [3.165, 0.065, 23.538], [8.412, 7.794, 21.781], [10.452, 2.596, 17.919], [3.177, 1.119, 19.998], [10.203, 6.625, 19.898], [6.661, 8.123, 23.595], [4.915, 2.548, 21.775], [6.666, 5.313, 23.537], [4.915, 4.02, 23.166], [1.34, 5.296, 19.368], [10.047, 9.653, 18.744], [10.168, 5.314, 23.542], [3.165, 5.315, 23.54], [3.166, 8.124, 23.593], [8.426, 0.017, 21.583], [1.417, 5.267, 21.583], [10.167, 0.062, 23.54], [2.097, 8.856, 14.867], [6.648, 6.374, 19.927], [8.415, 2.546, 21.78], [1.469, 1.295, 17.778], [10.365, 3.979, 19.483], [5.266, 3.979, 17.561], [1.414, 7.795, 21.782], [4.855, 8.734, 19.344], [1.29, 5.72, 15.982], [3.164, 6.685, 22.067], [6.663, 6.684, 22.069], [1.415, 9.27, 23.168], [2.908, 0.153, 15.258], [6.591, 1.072, 19.956], [1.121, 4.182, 17.22], [4.92, 0.021, 21.582], [10.167, 2.873, 23.59], [8.416, 9.269, 23.168], [6.663, 2.874, 23.591], [1.418, 2.545, 21.778], [1.418, 4.019, 23.167], [8.385, 0.347, 19.211], [3.167, 2.873, 23.592], [2.997, 7.914, 16.325], [5.008, 5.049, 19.438], [6.664, 1.436, 22.067], [10.267, 1.308, 19.892], [6.378, 5.692, 15.543], [8.418, 4.019, 23.167], [4.866, 0.172, 19.48], [5.043, 0.61, 17.348], [4.835, 6.77, 15.847], [10.166, 1.432, 22.066], [4.916, 5.27, 21.581], [3.165, 6.457, 19.93], [10.39, 7.9, 18.642], [6.332, 8.221, 10.454], [0.283, 9.011, 15.405], [3.093, 0.805, 16.999], [7.677, 0.18, 17.263], [3.55, 3.89, 17.166], [3.313, 2.424, 16.251], [6.46, 2.187, 13.738], [7.861, 8.521, 14.481], [3.308, 5.261, 16.013], [5.129, 8.046, 14.289], [1.502, 2.201, 13.996], [3.071, 1.841, 14.602], [9.405, 5.614, 13.405], [4.946, 6.593, 17.893], [3.01, 9.967, 18.114], [0.089, 7.007, 12.477], [6.706, 4.344, 16.619], [8.511, 2.491, 18.502], [9.204, 8.172, 15.665], [3.109, 4.197, 18.871]]}, "structure_after_r2SCAN": {"cell_angstrom": [10.5, 10.5, 29.0], "elements": "O O O O O Si Si O Si Si Si Si O O O O O O Si O O O Si O Si Si O Si Si O O O O O O Si O O O O Si O O O O Si Si Si O O O Si Si Si O O O O O O O Si O O O Si O O Si Si O O Hf O O O Hf Hf O O O O Hf O O Hf O O Hf O Hf O O O Hf O O O O O Hf Hf O O O O O O O Hf O O O O O O O Hf Hf Hf Hf O O O O O Hf O O Hf Hf O O Hf Hf O O Hf Hf O Hf Hf O O Al O O Al O Al O Po O O O O Al Po O O O Al O Al O", "tags": "000111011101001011000011101100111010001100010100101011000010011110001111122112112121112111222211122221122222211211121122211122222212112112111221111111111111111111111", "positions_angstrom": [[0.65, 7.372, 8.858], [7.923, 1.244, 9.087], [8.606, 9.774, 6.074], [6.418, 3.824, 12.579], [2.466, 0.53, 11.443], [7.422, 7.142, 10.184], [7.054, 9.508, 6.517], [5.615, 0.292, 10.179], [7.831, 2.869, 9.408], [5.346, 9.38, 10.98], [3.577, 5.791, 7.449], [1.55, 6.763, 12.502], [9.646, 9.429, 8.382], [1.666, 3.479, 5.522], [8.886, 7.859, 10.356], [0.365, 2.667, 7.62], [10.491, 4.365, 12.019], [2.517, 3.142, 10.301], [6.63, 6.561, 7.252], [2.725, 1.775, 7.144], [2.504, 6.864, 6.85], [7.392, 6.573, 8.697], [6.142, 8.902, 13.992], [0.329, 1.863, 10.982], [-0.168, 2.551, 14.462], [6.426, 0.661, 8.824], [6.383, 3.427, 9.908], [9.888, 2.91, 11.73], [10.016, 9.482, 6.814], [9.395, 3.806, 5.749], [8.719, 3.193, 10.672], [7.105, 5.818, 11.108], [5.939, 10.312, 14.879], [0.58, 0.2, 6.631], [-0.171, 4.231, 14.582], [1.262, 1.297, 7.633], [8.175, 3.65, 8.062], [7.003, 2.709, 5.823], [9.298, 2.324, 13.147], [2.249, 5.819, 11.388], [0.353, 3.848, 6.473], [1.536, 0.612, 9.062], [5.041, 6.431, 7.541], [5.9, 9.598, 12.484], [3.737, 4.37, 6.703], [2.28, 9.418, 11.234], [5.783, 1.675, 6.132], [3.136, 2.977, 6.138], [9.77, 1.991, 15.815], [4.432, 2.27, 5.405], [6.731, 2.825, 15.378], [7.929, 3.869, 6.476], [3.018, 4.766, 10.372], [1.8, 1.632, 10.424], [6.676, 9.743, 8.09], [6.801, 7.912, 6.347], [5.627, 1.62, 7.767], [6.175, 0.134, 5.69], [2.082, 8.427, 12.562], [0.434, 5.36, 7.09], [0.163, 8.031, 6.397], [10.203, 8.463, 9.584], [0.821, 9.141, 10.56], [3.768, 8.975, 10.729], [4.258, 2.099, 13.556], [0.928, 6.899, 7.303], [2.892, 5.455, 8.88], [7.207, 5.324, 6.365], [5.996, 10.079, 16.541], [6.102, 4.472, 11.147], [4.545, 4.847, 10.901], [1.863, 6.534, 14.058], [7.92, 4.086, 19.444], [1.109, -0.186, 21.436], [9.854, 7.92, 23.446], [0.812, 6.493, 17.596], [3.025, 7.772, 18.343], [2.856, 1.231, 21.919], [7.49, 4.977, 17.696], [6.118, 3.555, 19.837], [6.358, -0.139, 23.39], [1.278, 8.294, 19.212], [9.854, 6.48, 21.922], [5.772, 8.429, 16.6], [8.651, 7.559, 17.215], [6.746, 7.365, 18.191], [4.605, 7.594, 21.632], [9.718, 6.5, 15.016], [1.079, -0.201, 19.291], [7.294, 8.794, 19.266], [4.606, 9.067, 23.021], [8.117, 5.066, 21.436], [2.856, -0.138, 23.392], [8.103, 7.592, 21.634], [10.177, 2.379, 17.818], [2.878, 0.939, 19.844], [9.902, 6.44, 19.738], [6.352, 7.92, 23.449], [4.605, 2.345, 21.629], [6.357, 5.11, 23.391], [4.606, 3.817, 23.019], [1.05, 5.121, 19.271], [9.787, 9.472, 18.554], [9.859, 5.111, 23.396], [2.856, 5.112, 23.394], [2.857, 7.922, 23.446], [8.117, -0.186, 21.436], [1.108, 5.064, 21.437], [9.858, -0.14, 23.394], [1.844, 8.716, 14.792], [6.336, 6.178, 19.776], [8.106, 2.343, 21.634], [1.218, 1.103, 17.647], [10.087, 3.795, 19.33], [4.975, 3.809, 17.421], [1.105, 7.592, 21.635], [4.644, 8.544, 19.156], [1.025, 5.507, 15.884], [2.854, 6.482, 21.921], [6.353, 6.481, 21.922], [1.106, 9.067, 23.021], [2.66, 0.012, 15.104], [6.302, 0.843, 19.791], [0.871, 3.952, 17.062], [4.611, -0.182, 21.436], [9.858, 2.67, 23.443], [8.106, 9.066, 23.021], [6.354, 2.671, 23.445], [1.109, 2.343, 21.632], [1.108, 3.816, 23.021], [8.108, 0.128, 19.096], [2.858, 2.67, 23.446], [2.75, 7.75, 16.208], [4.729, 4.854, 19.32], [6.355, 1.233, 21.92], [9.984, 1.113, 19.726], [6.091, 5.492, 15.391], [8.109, 3.816, 23.02], [4.57, -0.018, 19.359], [4.768, 0.424, 17.202], [4.558, 6.584, 15.695], [9.857, 1.229, 21.919], [4.607, 5.067, 21.435], [2.885, 6.275, 19.782], [10.108, 7.716, 18.488], [6.216, 8.171, 10.38], [0.033, 8.91, 15.292], [2.834, 0.632, 16.89], [7.407, -0.032, 17.138], [3.256, 3.718, 17.054], [3.067, 2.247, 16.145], [6.245, 2.027, 13.682], [7.645, 8.358, 14.326], [3.03, 5.075, 15.882], [4.907, 7.87, 14.123], [1.288, 2.16, 13.894], [2.842, 1.71, 14.496], [9.243, 5.524, 13.303], [4.661, 6.405, 17.724], [2.754, 9.768, 17.974], [-0.058, 6.899, 12.344], [6.428, 4.178, 16.518], [8.226, 2.313, 18.357], [8.968, 8.061, 15.549], [2.813, 4.022, 18.745]]}, "run_times": ["melt and quench of 2 cells with the learned potential PET-MAD, 64 runs (165 atoms): 3,810 to 7,407 s each on 4 vCPUs (AMD EPYC).", "r²SCAN relaxation, 127 runs (165 atoms): 298 to 1,766 s each on 16 vCPUs (AMD EPYC, Intel Xeon).", "HSE06 single point, 4 runs (165 atoms): 636 to 881 s each on 16 vCPUs (AMD EPYC, Intel Xeon)."]}